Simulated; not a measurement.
{"formula": "TlHgPuCl6", "space_group": "P-31c", "property": "Bader charges", "method": {"name": "r²SCAN+U (U = 1 eV on Pu), with Bader's analysis of the density", "program": "our DFT code", "known_error": "In our tests on over 100 crystals, our DFT code's and VASP's mean charges of an element differed by 0.01 e in the median, and by about 0.3 e at most, in perchlorates, where our DFT code's match a calculation with all the electrons."}, "notes": ["A Bader charge is not an oxidation state: in a salt it's usually smaller, and in an alloy it also counts how the atoms share the space.", "Our own script averages the atoms' charges, and gives any maximum of the density on a bond between two like atoms of a non-metal or metalloid to those atoms.", "The values leave out spin–orbit coupling.", "The remaining notes are on the crystal's structure and ground state.", "With spin–orbit coupling a gap in r²SCAN+U is usually too narrow, so it needn't be nearer the real one than the gap without.", "r²SCAN+U can choose the wrong magnetic order, or give one to a crystal that really has none."], "caution": "The crystal's structure or ground state is in some doubt; see the notes after the results.", "structure": {"cell": {"a": 7.063, "c": 13.705}, "sites": [["Tl", "2b", 0, 0, 0], ["Hg", "2c", "1/3", "2/3", 0.25], ["Pu", "2d", "2/3", "1/3", 0.25], ["Cl", "12i", -0.0055, 0.3653, 0.6378]], "relaxed_in": "r²SCAN+U (U = 1 eV on Pu)", "starting_structure": "a calculated one from the Alexandria database"}, "values": {"mean_charges_e": {"Tl": 0.81, "Hg": 0.97, "Pu": 2.08, "Cl": -0.64}, "mean_basin_volumes_Å3": {"Tl": 34.4, "Hg": 20.0, "Pu": 20.7, "Cl": 34.5}}, "ground_state": {"method": "r²SCAN+U", "program": "our DFT code", "energy_above_hull_meV_per_atom": 54, "magnetic_order": "ferromagnetic", "kind_of_order_is_decided_in_this_method": false}, "notes_on_the_results": {"notes": ["The basins leave out 5% of the cell, where the density is under 0.001 electrons per bohr³.", "The remaining notes are on the crystal's structure and ground state.", "The ground state's moments on plutonium are the spins alone, without the orbital moments that spin–orbit coupling brings. The real moments on plutonium, and their order, may be quite different, or they may vanish.", "The magnetic order is undecided, since the lowest states are too close to rank with confidence. The spins lie 7.1 Å or more apart and hardly couple, so they would be paramagnetic at all but the lowest temperatures.", "An order of the f orbitals strains the crystal by up to 0.3% and shifts atoms by up to 0.03 Å, which is averaged out in the structure that is given."]}, "run_times": {"this_property": ["Our DFT code, r²SCAN+U single point with Bader charges (18 atoms, 75 k-points, spin-polarised): 2.5 min on 16 vCPUs (Intel Xeon)."]}}